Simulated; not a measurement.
{"formula": "Ba(IO3)2·H2O", "space_group": "C2/c", "property": "relaxed structure and ground state", "method": {"name": "optB86b-vdW", "program": "VASP 6.6.1", "in_general": "The crystal is relaxed with density functional theory in VASP, a plane-wave PAW code, using optB86b-vdW, a nonlocal van der Waals functional, with spin. DFT starts from a learned potential's guess (PET-MAD or PET-OMat) where that lies near the starting structure, and from the starting structure too where the guess goes far. A few collinear magnetic orders are tried wherever a moment survives, and the relaxation keeps the starting symmetry unless such an order lowers it. All this is at 0 K, for perfectly ordered crystals, without zero-point energy, spin–orbit coupling or a Hubbard U. VASP gives the energies, forces and stresses, and our own optimiser moves the atoms and the cell, with the stress corrected for the finite cutoff."}, "values": {"volume_Å3_per_atom": 14.69, "density_g_per_cm3": 4.76, "formation_energy_eV_per_atom": -1.158, "band_gap_eV": 3.58, "least_direct_gap_eV": 3.64, "magnetic_order": "none"}, "structure": {"cell": {"a": 13.161, "b": 7.913, "c": 9.06, "beta": 131.66}, "sites": [["Ba", "4e", 0, 0.1378, 0.25], ["H", "8f", 0.034, 0.2702, 0.8647], ["I", "8f", 0.1856, 0.4615, 0.6941], ["O", "4e", 0, 0.8003, 0.25], ["O", "8f", 0.0833, 0.3422, 0.0894], ["O", "8f", 0.1455, 0.0536, 0.6338], ["O", "8f", 0.1853, 0.4092, 0.4972]], "relaxed_in": "optB86b-vdW", "starting_structure": "a measured one from the Crystallography Open Database", "before_relaxation": {"space_group": "C2/c", "cell": {"a": 13.169, "b": 7.987, "c": 9.048, "beta": 131.23}, "sites": [["Ba", "4e", 0, 0.1412, 0.25], ["H", "8f", 0.0321, 0.26, 0.8604], ["I", "8f", 0.1882, 0.4663, 0.6974], ["O", "4e", 0, 0.8015, 0.25], ["O", "8f", 0.0892, 0.343, 0.0969], ["O", "8f", 0.145, 0.0503, 0.6326], ["O", "8f", 0.1864, 0.4098, 0.5028]]}}, "measured": ["Measured at an unlisted temperature: a = 13.169 Å, b = 7.987 Å, c = 9.048 Å and β = 131.23° (Kellersohn et al., Acta Crystallographica B, 1992; COD 2100756). The relaxed volume is 1.5% smaller. In the measured cell, the relaxed fractional coordinates put every atom within 0.09 Å of its measured place."], "notes_on_the_results": {"notes": ["Relaxed Ba(IO₃)₂·H₂O: space group C2/c, 24 atoms in the primitive cell, 14.69 Å³ per atom, 4.76 g/cm³", "Neighbours: Ba has 11 O at 2.67 to 3.15 Å. H has 1 O at 0.99 Å, and faces 1 O at 1.77 Å (O–H···O 163°). I has 3 O (1 at 1.82, 1 at 1.83 and 1 at 1.85 Å) [IO₃ trigonal pyramid]. O1 has 2 H at 0.99 Å (111° apart) and 1 Ba at 2.67 Å. O2 has 1 H at 1.77 Å on another atom, 1 I at 1.85 Å and 1 Ba at 2.84 Å. O3 has 1 I at 1.82 Å and 2 Ba at 2.71 and 3.12 Å. O4 has 1 I at 1.83 Å and 2 Ba at 2.88 and 3.15 Å.", "Formation energy: −1.158 eV per atom, from bcc Ba (space group Im-3m), H₂ molecules, solid I₂ (space group Cmce) and O₂ molecules.", "Magnetism: no moments survive from a start with parallel spins.", "Band gap (optB86b-vdW): 3.58 eV, indirect, from a point near k = (0, 0.5, 0) to the zone-boundary point k = (0.5, 0.5, 0). The least direct gap is 3.64 eV, at a point near k = (0.37, 0.5, 0.01). Here k is in the reciprocal axes of the conventional cell."]}, "run_times": {"this_calculation": ["VASP, optB86b-vdW single point, 2 runs (24 atoms): 61 s (16 k-points, spin-polarised, light settings) and 3.0 min (4×4×4 k-mesh) on 32 vCPUs (AMD EPYC).", "The learned potential PET-OMat, finite-difference Hessian to precondition DFT's relaxation (24 atoms): 8 s on 4 vCPUs (Intel Xeon).", "VASP, optB86b-vdW relaxation (24 atoms, 16 k-points, 4 steps): 2.7 min on 32 vCPUs (AMD EPYC).", "VASP, optB86b-vdW single point with band energies (24 atoms, 3×3×3 k-mesh, bands at 99 k-points): 4.8 min on 32 vCPUs (AMD EPYC).", "Together these used 6.2 vCPU-hours."]}}